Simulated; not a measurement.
{"series": "surface segregation, as the crystal changes (dopant: Sn; face: (110); cover: H)", "what_changes": "the crystal", "about": "These values are gathered from the members' own records, and the series may have further members that aren't given here. A pair of members is compared in the methods that have both. The methods disagree on it if two put it in opposite orders, each by more than any stated margin, and it's otherwise too close to tell if one is within that margin. Signs are counted likewise. A percentage is null where the mean size is within the margin. Agreement between methods doesn't show that they're right.", "quantities": [{"quantity": "the segregation energy from a deep layer to the lowest site in the outermost layer of the atoms that it replaces, with any cover left in place, in eV", "methods_and_checks": ["Plane-wave PAW DFT on slabs in the DFT code, with no zero-point terms. The structures were relaxed with r²SCAN+rVV10, and any other method is a single point on those. This sort of step missed our check against measurements. Against 6 measured segregation enthalpies on Si(001) and Ge(001), r²SCAN+rVV10 was off by 0.29 eV on average (53% of their mean size), and too low in 4. On the same structures the error was 0.30 eV (53%) in HSE06-D3(BJ), 0.26 eV (47%) in rev-vdW-DF2, 0.28 eV (51%) in RPBE. Of 9 differences over 0.3 eV between those cases, r²SCAN+rVV10 had the right sign in 8, and was off by 0.39 eV (72%) on average. The references are all one laboratory's, from growth that may not have reached equilibrium, and no compound was checked. RPBE has no dispersion term, so can put a state that dispersion binds, as it does a large adsorbed molecule, far too high. The methods' agreement is therefore also counted without it. "], "members": [{"member": "Ge", "r²SCAN+rVV10": 0.04, "HSE06-D3(BJ)": 0.07, "rev-vdW-DF2": 0.01, "RPBE": 0.01, "ωB97M-V": 0.05}, {"member": "diamond", "note": "Its own record lists a doubt.", "r²SCAN+rVV10": -7.67, "HSE06-D3(BJ)": -7.32, "rev-vdW-DF2": -7.53, "RPBE": -7.62, "ωB97M-V": -7.5}], "agreement": {"margin": 0.03, "all methods but RPBE": {"on_each_member's_sign": {"agree": 1, "disagree": 0, "too_close_to_tell": 1}, "on_each_pair's_order": {"agree": 1, "disagree": 0}}, "all methods": {"on_each_member's_sign": {"agree": 1, "disagree": 0, "too_close_to_tell": 1}, "on_each_pair's_order": {"agree": 1, "disagree": 0}}, "HSE06-D3(BJ) against r²SCAN+rVV10": {"on_each_member's_sign": {"agree": 2, "disagree": 0}, "on_each_pair's_order": {"agree": 1, "disagree": 0}, "mean_difference": 0.19, "mean_absolute_difference_as_percent_of_the_mean_size": 4.9, "mean_absolute_difference_in_changes_between_members_as_percent_of_their_mean_size": 4.2}, "rev-vdW-DF2 against r²SCAN+rVV10": {"on_each_member's_sign": {"agree": 1, "disagree": 0, "too_close_to_tell": 1}, "on_each_pair's_order": {"agree": 1, "disagree": 0}, "mean_difference": 0.055, "mean_absolute_difference_as_percent_of_the_mean_size": 2.2, "mean_absolute_difference_in_changes_between_members_as_percent_of_their_mean_size": 2.2}, "ωB97M-V against r²SCAN+rVV10": {"on_each_member's_sign": {"agree": 2, "disagree": 0}, "on_each_pair's_order": {"agree": 1, "disagree": 0}, "mean_difference": 0.09, "mean_absolute_difference_as_percent_of_the_mean_size": 2.3, "mean_absolute_difference_in_changes_between_members_as_percent_of_their_mean_size": 2.1}, "RPBE against r²SCAN+rVV10": {"on_each_member's_sign": {"agree": 1, "disagree": 0, "too_close_to_tell": 1}, "on_each_pair's_order": {"agree": 1, "disagree": 0}, "mean_difference": 0.01, "mean_absolute_difference_as_percent_of_the_mean_size": 1.0, "mean_absolute_difference_in_changes_between_members_as_percent_of_their_mean_size": 1.0}}}, {"quantity": "the segregation energy from a deep layer to the lowest site in the second outermost layer of the atoms that it replaces, with any cover left in place, in eV", "methods_and_checks": ["Plane-wave PAW DFT on slabs in the DFT code, with no zero-point terms. The structures were relaxed with r²SCAN+rVV10, and any other method is a single point on those. This sort of step missed our check against measurements. Against 6 measured segregation enthalpies on Si(001) and Ge(001), r²SCAN+rVV10 was off by 0.29 eV on average (53% of their mean size), and too low in 4. On the same structures the error was 0.30 eV (53%) in HSE06-D3(BJ), 0.26 eV (47%) in rev-vdW-DF2, 0.28 eV (51%) in RPBE. Of 9 differences over 0.3 eV between those cases, r²SCAN+rVV10 had the right sign in 8, and was off by 0.39 eV (72%) on average. The references are all one laboratory's, from growth that may not have reached equilibrium, and no compound was checked. RPBE has no dispersion term, so can put a state that dispersion binds, as it does a large adsorbed molecule, far too high. The methods' agreement is therefore also counted without it. "], "members": [{"member": "Ge", "r²SCAN+rVV10": -0.05, "HSE06-D3(BJ)": -0.03, "rev-vdW-DF2": -0.06, "RPBE": -0.06, "ωB97M-V": -0.05}, {"member": "diamond", "note": "Its own record lists a doubt.", "r²SCAN+rVV10": -2.98, "HSE06-D3(BJ)": -2.86, "rev-vdW-DF2": -2.85, "RPBE": -2.89, "ωB97M-V": -2.92}], "agreement": {"margin": 0.03, "all methods but RPBE": {"on_each_member's_sign": {"agree": 1, "disagree": 0, "too_close_to_tell": 1}, "on_each_pair's_order": {"agree": 1, "disagree": 0}}, "all methods": {"on_each_member's_sign": {"agree": 1, "disagree": 0, "too_close_to_tell": 1}, "on_each_pair's_order": {"agree": 1, "disagree": 0}}, "HSE06-D3(BJ) against r²SCAN+rVV10": {"on_each_member's_sign": {"agree": 1, "disagree": 0, "too_close_to_tell": 1}, "on_each_pair's_order": {"agree": 1, "disagree": 0}, "mean_difference": 0.07, "mean_absolute_difference_as_percent_of_the_mean_size": 4.6, "mean_absolute_difference_in_changes_between_members_as_percent_of_their_mean_size": 3.4}, "rev-vdW-DF2 against r²SCAN+rVV10": {"on_each_member's_sign": {"agree": 2, "disagree": 0}, "on_each_pair's_order": {"agree": 1, "disagree": 0}, "mean_difference": 0.06, "mean_absolute_difference_as_percent_of_the_mean_size": 4.6, "mean_absolute_difference_in_changes_between_members_as_percent_of_their_mean_size": 4.8}, "ωB97M-V against r²SCAN+rVV10": {"on_each_member's_sign": {"agree": 2, "disagree": 0}, "on_each_pair's_order": {"agree": 1, "disagree": 0}, "mean_difference": 0.03, "mean_absolute_difference_as_percent_of_the_mean_size": 2.0, "mean_absolute_difference_in_changes_between_members_as_percent_of_their_mean_size": 2.0}, "RPBE against r²SCAN+rVV10": {"on_each_member's_sign": {"agree": 2, "disagree": 0}, "on_each_pair's_order": {"agree": 1, "disagree": 0}, "mean_difference": 0.04, "mean_absolute_difference_as_percent_of_the_mean_size": 3.3, "mean_absolute_difference_in_changes_between_members_as_percent_of_their_mean_size": 3.4}}}]}